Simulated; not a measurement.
{"formula": "NbCoIr", "space_group": "P6_3/mmc", "property": "orbital make-up of the electronic states", "method": {"name": "r²SCAN, with Löwdin's projections of the states", "program": "our DFT code", "known_error": "In our tests on 61 crystals, our DFT code and VASP agreed within 0.05 eV on a centre and 1 point on a share nine times in ten, but another choice of orbitals often changes a share by 10 to 60% of itself, and typically moves a centre by 0.1 eV, or by 0.3 for an early metal's d and 0.7 for a metal's p."}, "notes": ["Our DFT code projects the states on free atoms' orbitals, made orthogonal by Löwdin's method, and our own script averages over energy, so counts and shares are approximate.", "A shell's centre is the mean energy of the middle 80% of its filled states, over all its element's atoms, and its marks are the means around their 10% and 90% points. Its count includes its share of the bonds, so a formally empty shell has one too.", "Energies are from the Fermi level, and states are counted down to −12 eV, or −17 for Nb 4d. A shell may have gaps between its marks, so its centre is a mean and needn't be a level. Weight in a distant band can pull a mark far out, and the centre too.", "Densities of states are of both spins, and are converged to about 5%, except beside narrow peaks and in dips. Those at the Fermi level are averaged over about 0.1 eV, so beside a steep edge they take in its tail.", "The rest of the states lies in shells that aren't named, such as most elements' outer s, or in no orbital, as between the atoms. Most metals' empty p shells aren't projected on, so their neighbours' counts and shares take in part of that weight.", "These states are calculated without spin–orbit coupling, which would split Ir 5d.", "The remaining notes are on the crystal's structure and ground state.", "r²SCAN puts the magnetic metals Cr, Fe and Co too low in energy beside many of their compounds, so one that has been made can seem unstable, most of all where that element is among its competing phases.", "r²SCAN can give a metal moments that are too large, or that the real one lacks, and can choose the wrong order."], "values": {"filled_shells": {"Nb 4d": {"electrons_per_atom": 4.3, "centre_eV": -3.54, "lower_mark_eV": -6.0, "upper_mark_eV": -1.1}, "Co 3d": {"electrons_per_atom": 7.8, "centre_eV": -2.49, "lower_mark_eV": -4.6, "upper_mark_eV": -1.2}, "Ir 5d": {"electrons_per_atom": 7.9, "centre_eV": -3.87, "lower_mark_eV": -5.9, "upper_mark_eV": -1.5}}, "states_at_the_fermi_level_per_eV_per_atom": 0.54, "mean_states_per_eV_per_atom_in_ranges_from_the_fermi_level": {"−1.5 to 0 eV": 0.73, "−0.3 to 0 eV": 0.31, "0 to 0.3 eV": 0.98, "0 to 1.5 eV": 0.93}, "shares_at_the_fermi_level_percent": {"Co 3d": 37, "Ir 5d": 30, "Nb 4d": 25, "the rest": 8}, "states_at_the_fermi_level_per_eV_per_atom_of_its_element": {"Nb 4d": 0.4, "Co 3d": 0.59, "Ir 5d": 0.49}}, "structure": {"cell": {"a": 4.245, "c": 5.36}, "sites": [["Nb", "2c", "1/3", "2/3", 0.25], ["Co", "2d", "1/3", "2/3", 0.75], ["Ir", "2a", 0, 0, 0]], "relaxed_in": "r²SCAN", "starting_structure": "a calculated one from the Open Quantum Materials Database"}, "ground_state": {"method": "r²SCAN", "program": "our DFT code", "energy_above_hull_meV_per_atom": 21, "magnetic_order": "antiferromagnetic"}, "notes_on_the_results": {"notes": ["Within 1.5 eV of the Fermi level the density of states, per eV and atom and averaged over about 0.1 eV, is highest (1.68) at −1.20 eV. Within 1.5 eV of the Fermi level it is lowest (0.24) at −0.30 eV."]}, "run_times": {"this_property": ["Our DFT code, r²SCAN single point with density of states (6 atoms, 700 k-points, 3,888-point k-mesh for the density of states, spin-polarised): 38 s on 16 vCPUs (AMD EPYC)."]}}